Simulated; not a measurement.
{"property": "adsorption energy", "adsorbate": "Hf(MeCp)2Me(OMe)", "adsorbate_name": "methoxo(methyl)bis(methylcyclopentadienyl)hafnium", "adsorbate_formula": "C14H20HfO", "surface": "Mo(110), with half a layer of O in threefold hollows (2×1)", "series": ["Adsorption of compounds of Hf on Mo(110), with half a layer of O in threefold hollows (2×1), changing the ligands", "Adsorption of Hf(MeCp)2Me(OMe) on metals with adsorbed O, changing the metal, with its usual cover of O", "Adsorption of Hf(MeCp)2Me(OMe) on the metals, nitrides and oxides that meet in selective deposition, changing the surface"], "definition": "The energy of the slab with one adsorbate, less those of the relaxed clean slab and the free adsorbate, so that a negative one means binding. It has no zero-point, thermal or spin–orbit term.", "method": "Plane-wave PAW DFT, with a dipole correction and Gaussian smearing of 0.2 eV, extrapolated to none. r²SCAN+rVV10 relaxed the slabs at a cutoff of 570 eV with a shifted 2×2 mesh, and their energies are single points with a shifted 3×3 mesh. rev-vdW-DF2 and vdW-DF2 each relaxed the lowest structure and its references again, with no search of its own (so a looser form may be lower in it) and with the slab scaled to its own lattice, at 510 eV (570 for vdW-DF2). The free adsorbate is in a box, at Γ with 0.01 eV of smearing, relaxed from a conformer that the learned potential OrbMol chose. The DFT code's cutoffs are the middle of a smooth edge, and its single points have its search for lower electronic states. The slab's runs have no spin.", "slab": "The slab was cut from the bulk crystal, with 4 atomic layers. The lowest 2 are held at the bulk's places. Its pattern was then repeated in a wider cell. Its cell has 104 Mo and 13 O, and one adsorbate on one side, which is 0.55 per nm².", "search": "The learned potential PET-MAD with D3 and another learned potential proposed poses from 240 starts and 48 further moves. DFT took a few steps in 17 trials, and went on to relax 8. The search was for the whole molecule, and didn't look for its reactions, whose products may lie much lower. A further search with PET-MAD, from 80 more starts, let the molecule's ligands slip on its metal, and DFT's trials include its best whole poses. Starts were put in contact, so a barrier may lie between the gas and a structure here.", "known_errors": "This sort of face wasn't checked against measurements. On others r²SCAN+rVV10 mostly bound small adsorbates too strongly, with mean errors of 23% for atoms, radicals and CO on bare metals, 31% for other molecules there and 41% on bare conducting compounds. Against the RPA on its own structures, on Cu, Ru, Mo and TiN, r²SCAN+rVV10 bound molecules more strongly by 0.42 eV on average (44%, in 38 cases), and atoms and radicals by 0.45 eV (12%, in 17). rev-vdW-DF2 did so by 21% and 13%. In 70 random cases, two searches that were at least as thorough as this one differed by over 0.05 eV in five (by up to 1.2 eV, or about 50%), and in a sixth only one of them found a minimum with the molecule whole. So a lower structure is missed in a few per cent or more. In 25 cases, 1.3 to 2 times the area moved the energy by 0.02 eV on average (1%), and 0.19 at most. On ten metallic faces two more held layers moved CO's and O's energies by 0.06 eV on average (2%), and by 0.13 at most.", "notes": ["The pattern of O is borrowed from W(110)."], "adsorption_energy_eV": {"r²SCAN+rVV10": -1.67, "rev-vdW-DF2": -1.44, "vdW-DF2": -0.96}, "agreement": "The 3 functionals agree on the sign. They span 0.71 eV, or 43% of r²SCAN+rVV10's value.", "lower_product_from_another_start": {"about": "So in r²SCAN+rVV10 the whole adsorbate is at best metastable. The barrier to this wasn't calculated and may be high, and other products may lie lower.", "binding": "It is split into C13H17HfO (bonded to the surface's Mo and O) and CH3 (bonded to the surface's Mo). Within the adsorbate 1 Hf–C bond opened.", "energy_from_the_same_zero_eV": {"r²SCAN+rVV10": -2.48, "rev-vdW-DF2": -2.09, "vdW-DF2": -1.54}}, "log10_of_the_desorption_rate_per_s": {"about": "Only an estimate, which takes the binding energy for the barrier. Its prefactor of 1e16 per second is assumed, and could be off by two or three powers of ten. Each 0.1 eV of error in the energy is about another, and r²SCAN+rVV10 mostly binds too strongly, so the true rate is probably higher, and may lie outside the range. A reaction may come first.", "150 °C": {"r²SCAN+rVV10": -4, "range_over_the_functionals": [-4, 5]}, "300 °C": {"r²SCAN+rVV10": 1, "range_over_the_functionals": [1, 8]}}, "in_r²SCAN+rVV10": {"geometry": {"about": "A bond here is a distance within 0.4 Å of the sum of two covalent radii, or 0.3 Å with H.", "binding": "1 of its C is bonded to 2 Mo of the surface.", "bonds_to_the_surface": {"adsorbate C (which had bonds to 3 H and 1 Hf) to surface Mo (which had 1 O among its neighbours)": {"ang": [2.33], "bond_index_ICOBI": [0.36]}, "adsorbate C (which had bonds to 3 H and 1 Hf) to surface Mo (which had 2 O among its neighbours)": {"ang": [2.56], "bond_index_ICOBI": [0.17]}}, "height_of_its_lowest_C_over_the_outermost_O_ang": 0.96, "its_most_changed_bonds_free_and_adsorbed_ang": {"Hf–C": [[2.257, 2.459], [2.491, 2.444], [2.501, 2.456], [2.53, 2.501]], "Hf–O": [[1.931, 1.909]], "C–O": [[1.388, 1.399]]}, "largest_move_in_the_slab_but_for_H_ang": {"Mo": 0.11}, "shortest_distance_to_its_periodic_images_ang": 5.78}, "parts_of_the_energy_eV": {"straining_the_slab": 0.15, "straining_the_adsorbate": 1.36, "between_its_periodic_images_without_the_slab": 0.0, "joining_the_two_in_those_shapes": -3.18}, "rVV10's_term_within_the_whole_eV": -0.91, "bader_charges_e": {"net_on_the_adsorbate's_atoms": 0.29, "at_its_closest_bonds_before_and_after": {"surface Mo (which had 1 O among its neighbours)": [0.38, 0.54], "adsorbate C (which had bonds to 3 H and 1 Hf)": [-0.44, -0.59], "surface Mo (which had 2 O among its neighbours)": [0.62, 0.7]}}, "dipole_of_the_free_adsorbate_debye": 1.68, "work_function_clean_and_covered_eV": [5.18, 3.73], "d_band_centre_of_the_clean_site_from_the_fermi_level_eV": {"Mo": -0.36}, "other_relaxed_structures": [{"binding": "1 of its C is bonded to 2 Mo of the surface.", "closest_bonds": ["adsorbate C (which had bonds to 3 H and 1 Hf) to surface Mo (which had 1 O among its neighbours), 2.34 Å", "adsorbate C (which had bonds to 3 H and 1 Hf) to surface Mo (which had 2 O among its neighbours), 2.57 Å"], "energy_from_the_same_zero_eV": -1.64}, {"binding": "Its O is bonded to 1 Mo of the surface; its Hf is bonded to 1 O of the surface.", "closest_bonds": ["adsorbate O (which had bonds to 1 C and 1 Hf) to surface Mo (which had 1 O among its neighbours), 2.11 Å", "adsorbate Hf (which had bonds to 11 C and 1 O) to surface O (which had bonds to 3 Mo), 2.34 Å"], "energy_from_the_same_zero_eV": -1.6}, {"binding": "Its C is near enough to the surface's Mo for a long or partial bond.", "closest_bonds": ["adsorbate C (which had bonds to 2 C, 1 H and 1 Hf) to surface Mo (which had 1 O among its neighbours), 2.84 Å"], "energy_from_the_same_zero_eV": -1.23}], "structure": {"about": "In Å, from the slab's nearest atom, with z along the outward normal.", "cell_ang": [[13.704, 0.0, 0.0], [-5.41, 13.261, 0.0], [0.0, 0.0, 32.0]], "adsorbate": ["Hf -2.28 -1.71 3.40", "C -0.33 -1.85 4.89", "C 0.19 -1.24 3.72", "C 0.72 0.15 3.60", "C 0.11 -2.19 2.69", "C -0.42 -3.41 3.22", "C -0.66 -3.20 4.58", "H -0.41 -1.38 5.87", "H 0.59 0.52 2.58", "H 1.79 0.17 3.82", "H 0.22 0.83 4.29", "H 0.43 -2.03 1.67", "H -0.58 -4.32 2.65", "H -1.06 -3.93 5.27", "C -4.33 -1.41 4.79", "C -4.83 -1.61 3.48", "C -5.61 -0.63 2.66", "C -4.47 -2.93 3.10", "C -3.77 -3.54 4.16", "C -3.67 -2.59 5.21", "H -4.43 -0.50 5.37", "H -6.33 -1.15 2.03", "H -4.98 -0.01 2.01", "H -6.16 0.06 3.30", "H -4.71 -3.39 2.15", "H -3.38 -4.54 4.16", "H -3.20 -2.75 6.17", "C -2.48 -1.76 0.95", "H -3.49 -1.45 1.23", "H -1.72 -0.99 1.13", "H -2.19 -2.78 1.21", "C -2.86 1.48 3.38", "O -2.30 0.20 3.38", "H -2.16 2.20 3.81", "H -3.79 1.51 3.97", "H -3.09 1.79 2.36"], "nearest_atoms_of_the_slab": ["O 0.00 0.00 0.00", "Mo -1.66 -0.48 -1.11", "Mo -3.35 -2.43 -1.10", "O -3.67 -4.15 0.03", "O -2.57 1.05 -0.01", "O -6.16 -3.06 0.00", "O -1.12 -5.10 -0.01", "O 2.51 -1.03 -0.01", "O -5.08 2.04 -0.01", "Mo 0.87 -1.47 -1.16", "Mo -0.75 -3.51 -1.24", "Mo -4.20 0.60 -1.16", "O -8.66 -2.03 -0.01", "Mo -5.82 -1.45 -1.21", "Mo -5.28 -4.53 -1.14", "Mo -2.76 -5.54 -1.14", "Mo -2.21 2.62 -1.21", "O 1.43 -6.11 -0.01", "Mo -8.36 -0.43 -1.20"]}}, "as_the_other_functionals_relaxed_it": {"rev-vdW-DF2": {"lattice_longer_by_percent": 0.1, "bond_from_its_C_to_Mo_ang": 2.34}, "vdW-DF2": {"lattice_longer_by_percent": 2.7, "binding": "Its C is near enough to the surface's Mo for a long or partial bond.", "distance_from_its_C_to_Mo_ang": 2.93}}, "orbital_levels_from_the_vacuum_eV": {"about": "An empty level within 1.2 eV of the vacuum is left out.", "r²SCAN+rVV10": {"free_adsorbate": {"highest_filled": -5.34}}}, "runs_below": "They are those on the slab with its adsorbate, and any that ran out of memory. The references' had like inputs, and are left out with their warnings. The first steps were stopped after six on purpose, which the DFT code can call a failure.", "run_times": ["relaxations with a learned potential, and not DFT (153 atoms): 52 s on one shared H100.", "search for poses with the learned potential PET-MAD-S 1.6.0 and D3, 2 runs (153 atoms): 1,975 to 2,836 s each on 16 vCPUs (AMD EPYC).", "r²SCAN+rVV10 first steps from several poses in the DFT code, 5 runs (153 atoms): 1,325 to 2,888 s each on 16 vCPUs (AMD EPYC).", "r²SCAN+rVV10 relaxation, 10 runs (153 atoms): 641 to 2,854 s each on 16 vCPUs (AMD EPYC, Intel Xeon).", "r²SCAN+rVV10 single point, 6 runs (153 atoms): 453 to 975 s each on 32 vCPUs (AMD EPYC).", "rev-vdW-DF2 relaxation, 2 runs (153 atoms): 1,188 to 1,413 s each on 16 vCPUs (AMD EPYC).", "rev-vdW-DF2 single point, 2 runs (153 atoms): 174 to 194 s each on 32 vCPUs (AMD EPYC).", "vdW-DF2 relaxation, 2 runs (153 atoms): 1,055 to 2,086 s each on 16 vCPUs (AMD EPYC).", "vdW-DF2 single point, 2 runs (153 atoms): 225 to 278 s each on 32 vCPUs (AMD EPYC)."]}